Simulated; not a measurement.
{"formula": "PtNb8S20", "space_group": "C2/m", "property": "relaxed structure and formation energy", "method": {"name": "r²SCAN+rVV10", "program": "dft", "known_error": "On layered crystals in our tests, it missed measured formation enthalpies by 0.08 eV per atom and volumes by 1.9% on average. Its competing phases and elements may have used any of our builds. Put on one zero, their energies agreed within 0.13 meV per atom in nine of ten, but about one magnetic run in fifty ended in another state."}, "notes": ["A learned potential took the relaxation's first steps, and DFT finished it. No distortion of lower symmetry was looked for, except any that an order of spins or orbitals brings, so the crystal may be unstable against one.", "The values with spin–orbit coupling rest on a further run, with no atom moved and the spins started along c. All the others leave it out.", "The hull is built from a list of measured and predicted phases of these elements, in the same method. Most of those were relaxed by a learned potential and then loosely by DFT, which in a few left the potential's cell as it was.", "In our tests the cohesive energies of 22 transition metals missed by 0.4 eV per atom on average, and a compound carries its elements' errors in proportion.", "The states at the Fermi level are averaged over about 0.1 eV.", "A label such as Nb1 counts that element's sites, in the structure's order.", "The formation energy is relative to fcc Pt, bcc Nb and orthorhombic S₈.", "Our list of phases has no other structure of this formula, so none was compared."], "caution": "Some of these results are doubtful; see the notes after them.", "structure": {"cell": {"a": 19.456, "b": 3.333, "c": 18.596, "beta": 107.38}, "sites": [["Pt", "2a", 0, 0, 0], ["Nb", "4i", 0.1726, 0, 0.8101], ["Nb", "4i", 0.2267, 0, 0.2789], ["Nb", "4i", 0.3468, 0, 0.558], ["Nb", "4i", 0.4207, 0, 0.0937], ["S", "4i", 0.0189, 0, 0.1306], ["S", "4i", 0.0528, 0, 0.3939], ["S", "4i", 0.0959, 0, 0.5092], ["S", "4i", 0.1212, 0, 0.0081], ["S", "4i", 0.1734, 0, 0.6772], ["S", "4i", 0.245, 0, 0.4281], ["S", "4i", 0.3028, 0, 0.825], ["S", "4i", 0.2929, 0, 0.0874], ["S", "4i", 0.3614, 0, 0.6988], ["S", "4i", 0.427, 0, 0.2294]], "relaxed_in": "r²SCAN+rVV10", "before_relaxation": {"source": "a guess, made by putting other elements into another crystal's structure, and relaxing or resizing it with learned potentials", "space_group": "C2/m", "cell": {"a": 19.945, "b": 3.34, "c": 18.861, "beta": 105.77}, "sites": [["Pt", "2a", 0, 0, 0], ["Nb", "4i", 0.1698, 0, 0.8119], ["Nb", "4i", 0.2306, 0, 0.2792], ["Nb", "4i", 0.342, 0, 0.5569], ["Nb", "4i", 0.4218, 0, 0.0903], ["S", "4i", 0.0165, 0, 0.1277], ["S", "4i", 0.0606, 0, 0.3981], ["S", "4i", 0.1014, 0, 0.51], ["S", "4i", 0.1183, 0, 0.009], ["S", "4i", 0.1723, 0, 0.6808], ["S", "4i", 0.2474, 0, 0.4285], ["S", "4i", 0.2962, 0, 0.8229], ["S", "4i", 0.2972, 0, 0.088], ["S", "4i", 0.3551, 0, 0.6959], ["S", "4i", 0.4257, 0, 0.224]]}}, "values": {"formation_energy_eV_per_atom": -1.096, "energy_above_hull_meV_per_atom": 0, "cohesive_energy_eV_per_atom": 5.3, "band_gap_eV": 0.0, "states_at_fermi_level_per_eV_per_atom": 0.26, "unenhanced_sommerfeld_coefficient_mJ_per_K2_per_mol_of_atoms": 0.6, "density_g_per_cm3": 4.56, "volume_Å3_per_atom": 19.84, "magnetic_order": "antiferromagnetic", "kind_of_order_is_decided_in_this_method": false, "net_moment_μB_per_formula_unit": 0.0, "formation_energy_with_spin_orbit_eV_per_atom": -1.094, "band_gap_with_spin_orbit_eV": 0.0, "states_at_fermi_level_with_spin_orbit_per_eV_per_atom": 0.26, "dimensions_of_bonding": 2, "is_polar": false, "nearest_neighbours_Å": {"S–S": 2.06, "Pt–S": 2.32, "Nb–S": 2.45}, "neighbours": {"Pt": "4 S (2 at 2.32 and 2 at 2.34 Å) and 4 Nb at 3.13 Å [PtS₄ square, angles 85 to 95°]", "Nb1": "6 S at 2.46 to 2.49 Å and 6 Nb (2 at 3.33, 2 at 3.35 and 2 at 3.36 Å) [NbS₆ trigonal prism]", "Nb2": "7 S at 2.48 to 2.69 Å and 4 Nb (2 at 3.33 and 2 at 3.36 Å)", "Nb3": "8 S at 2.51 to 2.63 Å", "Nb4": "6 S (1 at 2.45, 4 at 2.47 and 1 at 2.49 Å), 2 Pt at 3.13 Å and 4 Nb (2 at 3.33 and 2 at 3.35 Å) [NbS₆ trigonal prism]", "S1 and S4": "1 Pt at 2.32 to 2.34 Å and 2 Nb at 2.47 Å", "S2 and S3": "1 S at 2.06 Å and 2 Nb at 2.52 to 2.53 Å", "S5, S7 and S10": "3 Nb at 2.46 to 2.50 Å", "S6": "4 Nb (2 at 2.51, 1 at 2.63 and 1 at 2.69 Å)", "S8": "3 Nb (1 at 2.45 and 2 at 2.47 Å)", "S9": "3 Nb (2 at 2.51 and 1 at 2.55 Å)"}, "shortest_distances_of_other_pairs_Å": {"Pt–Pt": 3.33}, "lowest_mixture_of_other_formulas": [{"formula": "NbS2", "space_group": "P6_3/mmc", "share_of_atoms": 0.414, "formation_energy_eV_per_atom": -1.225, "structure_is_from": "the Materials Project"}, {"formula": "Nb2PtS6", "space_group": "C2/m", "share_of_atoms": 0.31, "formation_energy_eV_per_atom": -0.984, "structure_is_by_analogy": true}, {"formula": "NbS3", "space_group": "P2_1/m", "share_of_atoms": 0.276, "formation_energy_eV_per_atom": -0.973, "structure_is_from": "the Materials Project"}], "energy_above_that_mixture_meV_per_atom": -15}, "notes_on_the_results": {"notes": ["Through its 4 S, Pt shares edges with 4 Nb. Through its 6 to 8 S, each Nb shares faces with 0 to 2 Nb, edges with 0 to 2 Pt and 4 to 6 Nb, and a corner with 0 to 1 Nb.", "The strongest bonds, judged by their lengths, form layers, and the shortest contact between those is S–S at 3.22 Å.", "The magnetic order is undecided, since the lowest states are too close to rank with confidence. DFT often gives a metal weak moments that the real one lacks, so this one's may not be real."]}, "run_times": {"relaxation_and_ground_state": ["The learned potential PET-MAD, first guess at the structure, which DFT may not use (29 atoms): 11 s on 4 vCPUs (Intel Xeon).", "r²SCAN+rVV10 single point, 25 runs: from 14 s (29 atoms, 20 k-points, spin-polarised) to 2.0 min (58 atoms, 40 k-points, spin-polarised, light settings) on 16 vCPUs (AMD EPYC), summing to 22 min.", "r²SCAN+rVV10 relaxation, 9 runs (spin-polarised): from 96 s (29 atoms, 320 k-points, 2 steps) to 8.1 min (58 atoms, 160 k-points, 5 steps) on 16 vCPUs (AMD EPYC), summing to 26 min.", "r²SCAN+rVV10 relaxation (58 atoms, 160 k-points, spin-polarised, 2 steps): 3.0 min on 32 vCPUs (AMD EPYC).", "r²SCAN+rVV10 single point, 6 runs (58 atoms, spin-polarised, light settings): from 2.4 min to 4.9 min (both of those: 48 k-points) on 16 vCPUs (AMD EPYC), summing to 21 min.", "r²SCAN+rVV10 single point with band energies (58 atoms, 160 k-points, bands at 88 k-points, spin-polarised): 3.9 min on 16 vCPUs (AMD EPYC).", "r²SCAN+rVV10 single point with density of states (58 atoms, 30 k-points, 240-point k-mesh for the density of states, spin-polarised): 2.4 min on 16 vCPUs (AMD EPYC).", "r²SCAN+rVV10+SOC single point with density of states (58 atoms, 30 k-points, 240-point k-mesh for the density of states): 2.5 h on 16 vCPUs (AMD EPYC).", "Together these used 62 vCPU-hours."]}}